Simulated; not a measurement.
{"formula": "FeIr3", "space_group": "Pm-3m", "property": "orbital make-up of the electronic states", "method": {"name": "r²SCAN, with Löwdin's projections of the states", "program": "our DFT code", "known_error": "In our tests on 61 crystals, our DFT code and VASP agreed within 0.05 eV on a centre and 1 point on a share nine times in ten, but another choice of orbitals often changes a share by 10 to 60% of itself, and typically moves a centre by 0.1 eV, or by 0.3 for an early metal's d and 0.7 for a metal's p."}, "notes": ["Our DFT code projects the states on free atoms' orbitals, made orthogonal by Löwdin's method, and our own script averages over energy, so counts and shares are approximate.", "A shell's centre is the mean energy of the middle 80% of its filled states, over all its element's atoms, and its marks are the means around their 10% and 90% points. Its count includes its share of the bonds, so a formally empty shell has one too.", "Energies are from the Fermi level, and states are counted down to −12 eV. A shell may have gaps between its marks, so its centre is a mean and needn't be a level. Weight in a distant band can pull a mark far out, and the centre too.", "Densities of states are of both spins, and are converged to about 5%, except beside narrow peaks and in dips. Those at the Fermi level are averaged over about 0.1 eV, so beside a steep edge they take in its tail.", "The rest of the states lies in shells that aren't named, such as most elements' outer s, or in no orbital, as between the atoms. Most metals' empty p shells aren't projected on, so their neighbours' counts and shares take in part of that weight.", "These states are calculated without spin–orbit coupling, which would split Ir 5d.", "The remaining notes are on the crystal's structure and ground state.", "A real form can lie above another if it is made at high pressure or temperature. DFT can also misrank two forms, as r²SCAN puts rutile above anatase, and hcp Co above bcc.", "r²SCAN puts the magnetic metals Cr, Fe and Co too low in energy beside many of their compounds, so one that has been made can seem unstable, most of all where that element is among its competing phases.", "r²SCAN can give a metal moments that are too large, or that the real one lacks, and can choose the wrong order."], "caution": "The crystal's structure or ground state is in some doubt; see the notes after the results.", "structure": {"cell": {"a": 3.806}, "sites": [["Fe", "1a", 0, 0, 0], ["Ir", "3c", 0, 0.5, 0.5]], "relaxed_in": "r²SCAN", "starting_structure": "a calculated one from the Materials Project"}, "values": {"filled_shells": {"Fe 3d": {"electrons_per_atom": 6.5, "centre_eV": -3.63, "lower_mark_eV": -5.9, "upper_mark_eV": -1.1}, "Ir 5d": {"electrons_per_atom": 7.9, "centre_eV": -3.54, "lower_mark_eV": -6.4, "upper_mark_eV": -0.7}}, "states_at_the_fermi_level_per_eV_per_atom": 0.93, "mean_states_per_eV_per_atom_in_ranges_from_the_fermi_level": {"−1.5 to 0 eV": 1.07, "−0.3 to 0 eV": 1.01, "0 to 0.3 eV": 0.86, "0 to 1.5 eV": 0.97}, "shares_at_the_fermi_level_percent": {"Ir 5d": 73, "Fe 3d": 16, "the rest": 11}, "states_at_the_fermi_level_per_eV_per_atom_of_its_element": {"Fe 3d": 0.6, "Ir 5d": 0.91}}, "ground_state": {"method": "r²SCAN", "program": "our DFT code", "energy_above_hull_meV_per_atom": 31, "magnetic_order": "antiferromagnetic"}, "notes_on_the_results": {"notes": ["Within 1.5 eV of the Fermi level the density of states, per eV and atom and averaged over about 0.1 eV, is highest (1.83) at +1.35 eV. Within 1.5 eV of the Fermi level it is lowest (0.65) at +0.70 eV.", "The remaining notes are on the crystal's structure and ground state.", "Another structure of this formula, one from the Materials Project in space group I4/mmm, lies 16 meV per atom below the crystal.", "In its magnetic order, a distortion strains the crystal by up to 0.6%, which is averaged out in the structure that is given."]}, "run_times": {"this_property": ["Our DFT code, r²SCAN single point with density of states (8 atoms, 405 k-points, 2,601-point k-mesh for the density of states, spin-polarised): 23 s on 16 vCPUs (Intel Xeon)."]}}